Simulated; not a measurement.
{"material": "amorphous In₇₀Mg₂₀Sn₁₀ oxide", "nominal_atomic_percent": {"In": 28.57, "Mg": 8.16, "O": 59.18, "Sn": 4.08}, "how_its_cells_were_made": "The learned potential PET-MAD-S 1.6 cooled 6 melts of about 98 atoms (starting temperature 3400 to 3700 K) at 74 to 240 K/ps, with its pressure corrected to DFT's, to 45% of their starting temperature, and then to 300 K in a few ps. VASP, in r²SCAN+rVV10 without spin, then relaxed each glass's atoms and volume at 0 K. Springs kept the hot anions from pairing. So fast a quench leaves more disorder than a real glass has, and the composition may really crystallise or unmix.", "cell": "Number 4 of 6. One cell's values scatter about the glass's.", "atoms_in_the_cell": {"In": 28, "Mg": 8, "O": 58, "Sn": 4}, "structure": {"method": "A learned potential's quench, last relaxed in r²SCAN+rVV10 by our DFT code.", "cubic_cell_side_angstrom": 10.838, "positions_angstrom": {"In": [[8.85, 6.55, 9.92], [7.99, 9.51, 8.47], [10.45, 4.98, 4.51], [4.24, 1.58, 4.35], [3.43, 4.0, 9.86], [8.62, 2.16, 6.03], [10.22, 0.45, 0.93], [4.13, 1.11, 1.17], [10.62, 7.54, 2.25], [6.38, 4.85, 7.5], [7.21, 10.26, 5.5], [0.37, 7.82, 6.78], [4.74, 9.64, 9.27], [3.13, 4.78, 5.77], [9.77, 3.54, 0.58], [2.57, 7.33, 3.95], [9.66, 1.45, 8.74], [6.98, 1.36, 2.7], [7.18, 0.95, 10.57], [1.58, 1.94, 6.25], [5.55, 7.52, 5.92], [5.17, 1.8, 7.51], [3.45, 9.98, 6.24], [8.47, 7.4, 5.39], [7.63, 6.39, 2.25], [4.6, 6.84, 0.77], [6.65, 4.01, 10.53], [0.34, 4.47, 7.76]], "Mg": [[4.97, 4.03, 2.52], [9.9, 2.02, 3.49], [0.23, 9.23, 9.52], [7.4, 8.91, 0.69], [3.21, 7.0, 7.86], [2.3, 9.14, 1.11], [5.21, 8.97, 3.02], [6.97, 4.19, 4.63]], "O": [[8.92, 7.69, 0.97], [6.31, 5.24, 3.14], [2.25, 5.22, 8.53], [6.18, 7.79, 1.65], [9.85, 8.96, 5.39], [4.59, 5.83, 6.87], [4.86, 4.79, 0.58], [9.57, 8.12, 8.71], [5.93, 2.27, 0.91], [9.65, 3.13, 7.53], [5.27, 0.33, 5.91], [0.99, 5.98, 3.13], [2.18, 6.7, 5.95], [1.41, 7.85, 8.58], [3.9, 10.07, 0.27], [1.13, 3.98, 5.68], [3.49, 7.12, 9.94], [4.15, 8.53, 4.73], [6.7, 3.07, 6.48], [10.68, 0.28, 2.89], [5.86, 2.75, 3.77], [1.49, 9.39, 6.06], [2.44, 0.58, 4.86], [4.92, 0.18, 2.9], [0.85, 7.84, 0.46], [1.57, 2.64, 8.19], [8.19, 2.67, 9.92], [2.12, 4.92, 0.53], [10.65, 1.26, 5.34], [6.85, 8.55, 4.27], [7.14, 5.64, 9.22], [3.36, 0.36, 8.14], [3.31, 2.69, 2.49], [8.1, 0.88, 4.39], [8.87, 1.99, 1.75], [3.49, 7.91, 2.14], [6.6, 8.74, 9.8], [10.12, 6.05, 6.39], [7.24, 8.55, 6.8], [4.37, 8.56, 7.52], [7.06, 5.91, 5.79], [6.04, 0.47, 8.93], [9.02, 10.63, 10.11], [5.21, 3.52, 8.84], [7.29, 10.61, 1.43], [8.91, 3.58, 4.46], [10.59, 5.33, 9.74], [1.18, 10.45, 0.06], [8.32, 0.4, 7.27], [0.07, 2.05, 10.47], [0.17, 3.5, 2.5], [3.07, 2.08, 10.52], [3.69, 2.77, 6.1], [0.39, 0.07, 8.34], [1.14, 8.81, 3.21], [3.43, 5.09, 3.64], [9.25, 6.57, 3.58], [8.32, 5.02, 0.73]], "Sn": [[1.8, 1.01, 9.42], [2.0, 4.26, 2.42], [0.44, 10.26, 4.57], [1.52, 6.43, 10.07]]}}, "density": {"method": "The volume that VASP's r²SCAN+rVV10 gave after the learned potential's quench.", "known_error": "It was 4% from the measured density (root mean square) in 45 oxide glasses and dense films.", "g_per_cm3": 6.28}, "thermal_conductivity": {"method": "Calculated by the harmonic theory of Allen and Feldman, in r²SCAN+rVV10 without spin, by our plane-wave PAW DFT code. That relaxed the cell's atoms again at its volume, to 0.003 eV/Å, and found its force constants by perturbation theory, at 500 eV and Γ. They were interpolated to 4×4×4 wavevectors, with the long-ranged forces of the Born charges. A mode's diffusivity sums its couplings to the others by the heat flux, and we gave that sum's delta function a Gaussian's standard deviation of 1.1 meV, which is four spacings of the lower half of the modes. The modes have Bose–Einstein statistics, and the structure is frozen at every temperature. Anharmonicity, the long free paths of sound waves, any electrons' heat and a film's interfaces are left out.", "known_error": "It usually reads low, and it failed its check on films. For about 55 bulk oxide glasses at room temperature, it gave a median 0.8 of the measured value, and 0.65 to 1.1 for eight in ten. About a quarter of those were measured as diffusivities, which we multiplied by our own heat capacities. For 19 oxide and nitride films the median was 0.8 too, but that range was 0.5 to 1.6, and it predicted the changes between one laboratory's films no better than assuming none. In–Zn and In–Ga–Zn oxides read 0.45 to 0.75, and no oxide of Hf or Zr could be checked. Other temperatures are nearly unchecked, and the cold values can be much lower still, as Si₃N₄'s was at 100 K.", "at_300_k_w_per_m_k": 0.799, "along_x_y_and_z_at_300_k_w_per_m_k": [0.808, 0.783, 0.808], "by_temperature_w_per_m_k": {"100 K": 0.436, "150 K": 0.58, "200 K": 0.681, "250 K": 0.751, "300 K": 0.799, "400 K": 0.857, "500 K": 0.888, "600 K": 0.906}}, "dielectric_response": {"method": "Perturbation theory in r²SCAN+rVV10 by our DFT code, on a shifted 2×2×2 mesh, with the ions' part from the harmonic modes at Γ. One soft mode can dominate that part in a cell.", "known_error": "These weren't themselves checked against measurements. In 356 oxide cells both constants were a median 2% above those of a method in VASP, whose static constant erred by about 25% against measured oxides. That one was 1.6 to 1.8 times too high for five of nine films with much La or Zr, and only 0.4 to 0.6 of the four highest measured constants, those of Nb₂O₅, SrTa₂O₆, LaLuO₃ and a bismuth borate.", "electronic_dielectric_constant": 4.18, "static_dielectric_constant": 16.1, "mean_born_charges_e": {"In": 3.19, "Mg": 2.08, "O": -2.1, "Sn": 3.97}}, "notes_on_the_results": {"remarks": ["3 of the 6 melts showed Bragg peaks at first, and ended amorphous only when cooled again, faster."]}, "run_times": ["r²SCAN+rVV10 relaxation, perturbation theory with a field and Allen–Feldman sums in our DFT code (98 atoms): 543 s on 16 vCPUs (AMD EPYC)."]}